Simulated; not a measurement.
{"formula": "RbTi2(PO4)3", "space_group": "R-3c", "property": "relaxed structure and ground state", "method": {"name": "AM05", "program": "VASP 6.6.1", "in_general": "The crystal is relaxed with density functional theory in VASP, a plane-wave PAW code, using AM05, a GGA functional, with spin. DFT starts from a learned potential's guess (PET-MAD or PET-OMat) where that lies near the starting structure, and from the starting structure too where the guess goes far. A few collinear magnetic orders are tried wherever a moment survives, and the relaxation keeps the starting symmetry unless such an order lowers it. All this is at 0 K, for perfectly ordered crystals, without zero-point energy, spin–orbit coupling, a Hubbard U or long-range dispersion forces. VASP gives the energies, forces and stresses, and our own optimiser moves the atoms and the cell, with the stress corrected for the finite cutoff."}, "values": {"volume_Å3_per_atom": 13.31, "density_g_per_cm3": 3.23, "band_gap_eV": 2.76, "least_direct_gap_eV": 2.79, "magnetic_order": "none"}, "structure": {"cell": {"a": 8.386, "c": 23.599}, "sites": [["Rb", "6b", 0, 0, 0], ["Ti", "12c", 0, 0, 0.1506], ["P", "18e", 0.2796, 0, 0.25], ["O", "36f", 0.0313, 0.2004, 0.8987], ["O", "36f", 0.0618, 0.2101, 0.1988]], "relaxed_in": "AM05", "starting_structure": "a measured one from the Crystallography Open Database", "before_relaxation": {"space_group": "R-3c", "cell": {"a": 8.29, "c": 23.53}, "sites": [["Rb", "6b", 0, 0, 0], ["Ti", "12c", 0, 0, 0.1514], ["P", "18e", 0.2804, 0, 0.25], ["O", "36f", 0.0304, 0.2008, 0.8982], ["O", "36f", 0.0657, 0.2126, 0.1993]]}}, "measured": ["Measured at 295 K: a = 8.290 Å and c = 23.530 Å (Duhlev, Acta Crystallographica C, 1994; COD 2010095). The relaxed volume is 2.6% larger. In the measured cell, the relaxed fractional coordinates put every atom within 0.04 Å of its measured place."], "notes_on_the_results": {"notes": ["Relaxed RbTi₂(PO₄)₃: space group R-3c, 36 atoms in the primitive cell, 13.31 Å³ per atom, 3.23 g/cm³", "Neighbours: Rb has 12 O (6 at 2.86 and 6 at 3.42 Å) [6 more O at 4.05 Å]. Ti has 6 O (3 at 1.94 and 3 at 1.95 Å) [TiO₆ octahedron, angles 87 to 96°]. P has 4 O at 1.54 Å. O1 has 1 P at 1.54 Å, 1 Ti at 1.95 Å (P–O–Ti 159°) and 1 Rb at 2.86 Å. O2 has 1 P at 1.54 Å, 1 Ti at 1.94 Å (P–O–Ti 145°) and 1 Rb at 3.42 Å. The shortest Rb–Ti distance is 3.55 Å and Rb–P 3.63 Å.", "Elemental O couldn't be calculated in AM05, so there is no formation energy.", "Magnetism: no moments survive from a start with parallel spins.", "Band gap (AM05): 2.76 eV, indirect, from Γ to a point near k = (0, 0, 0.9). At their nearest, the two edges' k-points lie 0.24 Å⁻¹ apart. The least direct gap is 2.79 eV, at a point near k = (0, 0, 0.7). Here k is in the reciprocal axes of the conventional cell."]}, "run_times": {"this_calculation": ["The learned potential PET-MAD, first guess at the structure, which DFT may not use (36 atoms): 12 s on 4 vCPUs (Intel Xeon).", "VASP, AM05 single point, 2 runs (36 atoms): 3.0 min (16 k-points, spin-polarised, light settings) and 7.1 min (50 k-points) on 32 vCPUs (AMD EPYC).", "The learned potential PET-OMat, finite-difference Hessian to precondition DFT's relaxation (36 atoms): 13 s on 4 vCPUs (AMD EPYC).", "VASP, AM05 relaxation (36 atoms, 16 k-points, 3 steps): 4.9 min on 32 vCPUs (AMD EPYC).", "VASP, AM05 single point with band energies (36 atoms, 25 k-points, bands at 69 k-points): 14 min on 32 vCPUs (AMD EPYC).", "Together these used 16 vCPU-hours."]}}